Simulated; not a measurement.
{"series": "Al0.75Sc0.25N with n La on cation sites, in a cell of 48 formula units, as a film at -1% strain", "what_changes": "the number n", "about": "These values are gathered from the members' own records, and the series may have further members that aren't given here. A pair of members is compared in the methods that have both. The methods disagree on it if two put it in opposite orders, each by more than any stated margin, and it's otherwise too close to tell if one is within that margin. Signs are counted likewise. A percentage is null where the mean size is within the margin. Agreement between methods doesn't show that they're right.", "quantities": [{"quantity": "the wurtzite phase's gap, in eV", "methods_and_checks": ["DFT, from structures that the learned potential PET-MAD proposed. Each semilocal functional has its own relaxations, and any other method is a single point on those of r²SCAN+rVV10. A film is a bulk cell, strained from its own composition's stress-free wurtzite phase. The gap counts a defect's level. The nearest checks against measurements follow. The HSE06 gap, against AlScN, AlBN, AlYN and ZnMgO films: 12% off on 13 values (mark 10%); the changes are 39% off; 7 of 8 go the right way. This missed our marks."], "members": [{"member": "n = 0 (Al36Sc12N48)", "r²SCAN+rVV10": 4.08, "r²SCAN": 4.1, "PBEsol": 3.61, "LDA": 3.58, "HSE06": 4.99}, {"member": "n = 4 (Al32Sc12La4N48)", "r²SCAN+rVV10": 2.98, "r²SCAN": 3.01, "PBEsol": 2.6, "LDA": 2.54, "HSE06": 3.82}, {"member": "n = 8 (Al28Sc12La8N48)", "r²SCAN+rVV10": 2.51, "r²SCAN": 2.54, "PBEsol": 2.07, "LDA": 2.11, "HSE06": 3.28}], "agreement": {"margin": 0.03, "all methods": {"on_each_member's_sign": {"agree": 3, "disagree": 0}, "on_each_pair's_order": {"agree": 3, "disagree": 0}}, "r²SCAN against r²SCAN+rVV10": {"on_each_member's_sign": {"agree": 3, "disagree": 0}, "on_each_pair's_order": {"agree": 3, "disagree": 0}, "mean_difference": 0.0267, "mean_absolute_difference_as_percent_of_the_mean_size": 0.8, "mean_absolute_difference_in_changes_between_members_as_percent_of_their_mean_size": 0.6}, "PBEsol against r²SCAN+rVV10": {"on_each_member's_sign": {"agree": 3, "disagree": 0}, "on_each_pair's_order": {"agree": 3, "disagree": 0}, "mean_difference": -0.43, "mean_absolute_difference_as_percent_of_the_mean_size": 13.5, "mean_absolute_difference_in_changes_between_members_as_percent_of_their_mean_size": 5.7}, "LDA against r²SCAN+rVV10": {"on_each_member's_sign": {"agree": 3, "disagree": 0}, "on_each_pair's_order": {"agree": 3, "disagree": 0}, "mean_difference": -0.447, "mean_absolute_difference_as_percent_of_the_mean_size": 14.0, "mean_absolute_difference_in_changes_between_members_as_percent_of_their_mean_size": 6.4}, "HSE06 against r²SCAN+rVV10": {"on_each_member's_sign": {"agree": 3, "disagree": 0}, "on_each_pair's_order": {"agree": 3, "disagree": 0}, "mean_difference": 0.84, "mean_absolute_difference_as_percent_of_the_mean_size": 26.3, "mean_absolute_difference_in_changes_between_members_as_percent_of_their_mean_size": 8.9}}}, {"quantity": "the barrier to uniform reversal by the layered hexagonal structure, in meV per formula unit", "methods_and_checks": ["DFT, from structures that the learned potential PET-MAD proposed. Each semilocal functional has its own relaxations, and any other method is a single point on those of r²SCAN+rVV10. A film is a bulk cell, strained from its own composition's stress-free wurtzite phase. A barrier is its top over the starting state, so it leaves out the larger climb from any lower structure on the way. Barriers have no measured values. The nearest checks against measurements follow, for r²SCAN+rVV10. The steepest slope of a uniform reversal's energy against its polarisation, in stress-free cells, against alloy films' coercive fields: 4.0 times as large on 9 values (mark 50%). This missed our marks. In clamped AlScN it's 6 times. Films switch by nuclei and moving walls. That slope's relative changes, against those of coercive fields: the changes are 39% off; 12 of 14 go the right way. This met our marks."], "members": [{"member": "n = 0 (Al36Sc12N48)", "r²SCAN+rVV10": 356.4, "r²SCAN": 364.6, "PBEsol": 312.2, "LDA": 311.1, "HSE06": 353.1}, {"member": "n = 4 (Al32Sc12La4N48)", "note": "Its own record lists a doubt. In LDA the band by the layered hexagonal structure settled on another way than in r²SCAN+rVV10, so its top (360.7 meV per formula unit) isn't counted as this route's barrier.", "r²SCAN+rVV10": 409.6, "r²SCAN": 410.3, "PBEsol": 362.3, "HSE06": 402.9}, {"member": "n = 8 (Al28Sc12La8N48)", "r²SCAN+rVV10": 349.2, "r²SCAN": 345.4, "PBEsol": 316.4, "LDA": 322.6, "HSE06": 348.1}], "agreement": {"margin": 2.0, "all methods": {"on_each_member's_sign": {"agree": 3, "disagree": 0}, "on_each_pair's_order": {"agree": 2, "disagree": 1}}, "r²SCAN against r²SCAN+rVV10": {"on_each_member's_sign": {"agree": 3, "disagree": 0}, "on_each_pair's_order": {"agree": 3, "disagree": 0}, "mean_difference": 1.7, "mean_absolute_difference_as_percent_of_the_mean_size": 1.1, "mean_absolute_difference_in_changes_between_members_as_percent_of_their_mean_size": 19.9}, "PBEsol against r²SCAN+rVV10": {"on_each_member's_sign": {"agree": 3, "disagree": 0}, "on_each_pair's_order": {"agree": 2, "disagree": 1}, "mean_difference": -41.4, "mean_absolute_difference_as_percent_of_the_mean_size": 11.1, "mean_absolute_difference_in_changes_between_members_as_percent_of_their_mean_size": 24.0}, "HSE06 against r²SCAN+rVV10": {"on_each_member's_sign": {"agree": 3, "disagree": 0}, "on_each_pair's_order": {"agree": 3, "disagree": 0}, "mean_difference": -3.7, "mean_absolute_difference_as_percent_of_the_mean_size": 1.0, "mean_absolute_difference_in_changes_between_members_as_percent_of_their_mean_size": 9.3}, "LDA against r²SCAN+rVV10": {"on_each_member's_sign": {"agree": 2, "disagree": 0}, "on_each_pair's_order": {"agree": 0, "disagree": 1}, "mean_difference": -35.9, "mean_absolute_difference_as_percent_of_the_mean_size": 10.2, "mean_absolute_difference_in_changes_between_members_as_percent_of_their_mean_size": 259.7}}}, {"quantity": "the barrier on the lowest free path found, in meV per formula unit", "methods_and_checks": ["DFT, from structures that the learned potential PET-MAD proposed. Each semilocal functional has its own relaxations, and any other method is a single point on those of r²SCAN+rVV10. A film is a bulk cell, strained from its own composition's stress-free wurtzite phase. A barrier is its top over the starting state, so it leaves out the larger climb from any lower structure on the way. On a free path the rows of atoms needn't reverse in step, so its barrier depends on the cell's size. The main method is r²SCAN+rVV10. The other methods have only the saddle that is highest in the main one. Barriers have no measured values. The nearest checks against measurements follow, for r²SCAN+rVV10. The steepest slope of a uniform reversal's energy against its polarisation, in stress-free cells, against alloy films' coercive fields: 4.0 times as large on 9 values (mark 50%). This missed our marks. In clamped AlScN it's 6 times. Films switch by nuclei and moving walls. That slope's relative changes, against those of coercive fields: the changes are 39% off; 12 of 14 go the right way. This met our marks."], "members": [{"member": "n = 0 (Al36Sc12N48)", "r²SCAN+rVV10": 83.9, "r²SCAN": 80.4, "PBEsol": 80.0, "LDA": 83.5, "HSE06": 79.5}, {"member": "n = 4 (Al32Sc12La4N48)", "r²SCAN+rVV10": 61.6, "r²SCAN": 58.7, "PBEsol": 55.8, "LDA": 59.5, "HSE06": 57.4}, {"member": "n = 8 (Al28Sc12La8N48)", "note": "Its own record lists a doubt. In PET-MAD the free path passes through a structure 27 meV per formula unit below both polar states. The barrier that is given counts from the start, and the climb out of that structure is larger. The free path's top lies at 0.62 eV a cell in PET-MAD and 1.12 in r²SCAN+rVV10, where an atom has moved 0.18 Å from the path. So the search is a poor guide here, and it wasn't tested that this saddle still joins the two states.", "r²SCAN+rVV10": 23.5, "r²SCAN": 18.9, "PBEsol": 24.9, "LDA": 26.8, "HSE06": 18.0}], "agreement": {"margin": 2.0, "all methods": {"on_each_member's_sign": {"agree": 3, "disagree": 0}, "on_each_pair's_order": {"agree": 3, "disagree": 0}}, "r²SCAN against r²SCAN+rVV10": {"on_each_member's_sign": {"agree": 3, "disagree": 0}, "on_each_pair's_order": {"agree": 3, "disagree": 0}, "mean_difference": -3.67, "mean_absolute_difference_as_percent_of_the_mean_size": 6.5, "mean_absolute_difference_in_changes_between_members_as_percent_of_their_mean_size": 2.8}, "PBEsol against r²SCAN+rVV10": {"on_each_member's_sign": {"agree": 3, "disagree": 0}, "on_each_pair's_order": {"agree": 3, "disagree": 0}, "mean_difference": -2.77, "mean_absolute_difference_as_percent_of_the_mean_size": 6.6, "mean_absolute_difference_in_changes_between_members_as_percent_of_their_mean_size": 11.9}, "LDA against r²SCAN+rVV10": {"on_each_member's_sign": {"agree": 3, "disagree": 0}, "on_each_pair's_order": {"agree": 3, "disagree": 0}, "mean_difference": 0.267, "mean_absolute_difference_as_percent_of_the_mean_size": 3.4, "mean_absolute_difference_in_changes_between_members_as_percent_of_their_mean_size": 8.9}, "HSE06 against r²SCAN+rVV10": {"on_each_member's_sign": {"agree": 3, "disagree": 0}, "on_each_pair's_order": {"agree": 3, "disagree": 0}, "mean_difference": -4.7, "mean_absolute_difference_as_percent_of_the_mean_size": 8.3, "mean_absolute_difference_in_changes_between_members_as_percent_of_their_mean_size": 2.2}}}, {"quantity": "the polarisation that reverses by the layered hexagonal structure, in μC/cm²", "methods_and_checks": ["DFT, from structures that the learned potential PET-MAD proposed. Each semilocal functional has its own relaxations, and any other method is a single point on those of r²SCAN+rVV10. A film is a bulk cell, strained from its own composition's stress-free wurtzite phase. The nearest checks against measurements follow, for r²SCAN+rVV10. The polarisation, against the remanent one of AlScN, AlBN, AlYN, AlGdN, GaScN and ZnMgO films: 7% off on 15 values (mark 10%); the changes are 37% off; 6 of 6 go the right way. This met our marks."], "members": [{"member": "n = 0 (Al36Sc12N48)", "r²SCAN+rVV10": 122.9, "r²SCAN": 123.1, "PBEsol": 121.9, "LDA": 123.3}, {"member": "n = 4 (Al32Sc12La4N48)", "r²SCAN+rVV10": 116.2, "r²SCAN": 116.2, "PBEsol": 114.9, "LDA": 116.2}, {"member": "n = 8 (Al28Sc12La8N48)", "r²SCAN+rVV10": 109.4, "r²SCAN": 109.2, "PBEsol": 108.1, "LDA": 109.6}], "agreement": {"margin": 0.3, "all methods": {"on_each_member's_sign": {"agree": 3, "disagree": 0}, "on_each_pair's_order": {"agree": 3, "disagree": 0}}, "r²SCAN against r²SCAN+rVV10": {"on_each_member's_sign": {"agree": 3, "disagree": 0}, "on_each_pair's_order": {"agree": 3, "disagree": 0}, "mean_difference": 0.0, "mean_absolute_difference_as_percent_of_the_mean_size": 0.1, "mean_absolute_difference_in_changes_between_members_as_percent_of_their_mean_size": 3.0}, "PBEsol against r²SCAN+rVV10": {"on_each_member's_sign": {"agree": 3, "disagree": 0}, "on_each_pair's_order": {"agree": 3, "disagree": 0}, "mean_difference": -1.2, "mean_absolute_difference_as_percent_of_the_mean_size": 1.0, "mean_absolute_difference_in_changes_between_members_as_percent_of_their_mean_size": 2.2}, "LDA against r²SCAN+rVV10": {"on_each_member's_sign": {"agree": 3, "disagree": 0}, "on_each_pair's_order": {"agree": 3, "disagree": 0}, "mean_difference": 0.2, "mean_absolute_difference_as_percent_of_the_mean_size": 0.2, "mean_absolute_difference_in_changes_between_members_as_percent_of_their_mean_size": 3.0}}}]}